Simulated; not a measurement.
{"formula": "V2ICl5", "space_group": "P1", "property": "magnetic ground state among collinear orders", "method": {"name": "r²SCAN+U+rVV10 (U = 1 eV on V)", "program": "dft", "known_error": "On oxides and halides with a U in our tests, it told rightly whether a magnet has a net moment or is an antiferromagnet in 158 of 184, missed measured ordered moments by 0.3 μB on average, and gave an order to 10 of 11 that really have none. Its competing phases and elements may have used any of our builds. Put on one zero, their energies agreed within 0.13 meV per atom in nine of ten, but about one magnetic run in fifty ended in another state."}, "notes": ["The moments are spins alone, and a site's is that within a sphere whose radius is about 0.4 of its atom's shortest bond.", "A label such as V1 counts that element's sites, in the structure's order.", "The values with spin–orbit coupling rest on a further run, with no atom moved and the spins started along c. All the others leave it out.", "In our tests on five chlorides and bromides, the gap in r²SCAN with a U was up to 1.5 eV too narrow.", "With spin–orbit coupling a gap in r²SCAN+U+rVV10 is usually too narrow, so it needn't be nearer the real one than the gap without.", "With a U, an order of the d orbitals can distort a crystal far more than it really does."], "caution": "Some of these results are doubtful; see the notes after them.", "structure": {"cell": {"a": 6.017, "b": 6.297, "c": 6.302, "alpha": 63.1, "beta": 86.11, "gamma": 87.14}, "sites": [["V", "1a", 0, 0, 0], ["V", "1a", 0.4933, 0.0005, 0.0005], ["I", "1a", 0.7432, 0.3444, 0.6555], ["Cl", "1a", 0.2211, 0.2865, 0.0218], ["Cl", "1a", 0.2512, 0.7118, 0.2876], ["Cl", "1a", 0.2664, 0.9808, 0.7135], ["Cl", "1a", 0.7257, 0.0143, 0.2856], ["Cl", "1a", 0.7712, 0.7146, 0.9852]], "relaxed_in": "r²SCAN+U+rVV10 (U = 1 eV on V)", "starting_structure": "a calculated one from the Open Quantum Materials Database"}, "values": {"magnetic_order": "antiferromagnetic", "kind_of_order_is_decided_in_this_method": true, "net_moment_μB_per_formula_unit": 0.0, "site_moments_μB": {"V1": [1.7, -1.7], "V2": [1.72, -1.72]}, "with_spin_orbit": {"sizes_of_spin_moments_μB": {"V": 1.71}}, "without_it_on_the_same_k_points": {"sizes_of_spin_moments_μB": {"V": 1.71}}, "list_of_orders": [{"order": "the ground state's order (spins opposed in all of the V1–V2 pairs at 2.98 Å, half of the V1–V1 pairs at 6.29 Å, 2/3 of the V1–V2 pairs at 6.77 Å and none at 6.81 Å)", "energy_meV_per_magnetic_atom": -38}, {"order": "spins opposed in all of the V1–V2 pairs at 2.98 Å, half of the V1–V1 pairs at 6.29 Å, 1/3 of the V1–V2 pairs at 6.77 Å and all at 6.81 Å", "energy_meV_per_magnetic_atom": -38}, {"order": "spins opposed in all of the V1–V2 pairs at 2.98 Å, none of the V1–V1 pairs at 6.29 Å, all of the V1–V2 pairs at 6.77 Å and all at 6.81 Å", "energy_meV_per_magnetic_atom": -38}, {"order": "parallel spins", "energy_meV_per_magnetic_atom": 0}]}, "ground_state": {"method": "r²SCAN+U+rVV10", "program": "dft", "energy_above_hull_meV_per_atom": 60}, "notes_on_the_results": {"notes": ["By their coarse meshes of k-points, the list's energies can be several meV off.", "The crystal's relaxation began in space group Amm2 with 8 atoms in the primitive cell, and didn't keep that symmetry.", "Spins are opposed in all of the V1–V2 pairs at 2.97 Å and in all at 3.05 Å. The spins form alternating (2 −1 0) layers, 2.6 Å apart.", "This is the lowest state found from 17 collinear starts. The list's distances and energies, per V, are from rougher runs with fewer k-points, on the structure relaxed from parallel spins. With the two compared states relaxed and with the full k-points, this state lies 44 meV per V below parallel spins. The list leaves out further states, from −38 up.", "The electrons with a U may settle in several states, and this is the lowest that a search found in this cell. The orbitals with a U have less symmetry than the starting structure, and the atoms were free to follow. A run that starts from free atoms' orbitals, with high parallel spins, ends instead in another insulating state. Before DFT's relaxation, which may have begun from a structure that a learned potential had relaxed, that lies 8 meV per atom above the lowest state that a search of the orbitals finds."]}}